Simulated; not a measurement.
{"formula": "La2O2S", "space_group": "P-3m1", "property": "cell", "units": {"volume": "Å³ per atom", "a": "Å", "c": "Å"}, "notes": ["The measured volume is a single paper's, mostly at room temperature, and other papers' can differ from it by 1 or 2%.", "A calculated cell leaves out zero-point and thermal expansion, unless its method names them.", "The starting structure is a measured one from the Crystallography Open Database, with 5 atoms in the primitive cell.", "A method without structure_from relaxed the crystal itself. Its time sums all of its runs on this crystal, with any search of magnetic orders. A method with structure_from starts from that ground state, whose runs its time leaves out, and so does one with relaxed_again_from, which then relaxes the crystal by its own method. Runs on elements and free atoms, which many crystals share, are mostly left out too. Machines differ, so like runs' times can differ severalfold. K-points are counted before symmetry."], "calculated": {"the local density approximation": [{"method": "LDA", "program": "our DFT code", "values": {"volume": 18.78, "a": 3.987, "c": 6.823}, "vCPU_hours": 0.034, "longest_run": "Our DFT code, LDA relaxation (5 atoms, 144 k-points, 6 steps): 6 s on 4 vCPUs (Intel Xeon)"}], "GGAs": [{"method": "AM05", "program": "VASP 6.6.1", "values": {"volume": 19.29, "a": 4.022, "c": 6.884}}, {"method": "BLYP", "program": "our DFT code", "values": {"volume": 20.81, "a": 4.12, "c": 7.077}, "vCPU_hours": 0.029, "longest_run": "Our DFT code, BLYP relaxation (5 atoms, 144 k-points, 6 steps): 7 s on 4 vCPUs (Intel Xeon)"}, {"method": "PBE", "program": "VASP 6.6.1", "values": {"volume": 19.93, "a": 4.064, "c": 6.967}}, {"method": "PBE", "program": "our DFT code", "values": {"volume": 19.96, "a": 4.066, "c": 6.968}, "vCPU_hours": 0.031, "longest_run": "Our DFT code, PBE relaxation (5 atoms, 144 k-points, 6 steps): 5 s on 4 vCPUs (AMD EPYC)"}, {"method": "PBEsol", "program": "our DFT code", "values": {"volume": 19.22, "a": 4.018, "c": 6.874}, "vCPU_hours": 0.038, "longest_run": "Our DFT code, PBEsol relaxation (5 atoms, 144 k-points, 6 steps): 6 s on 4 vCPUs (Intel Xeon)"}, {"method": "PBEsol", "program": "VASP 6.6.1", "values": {"volume": 19.19, "a": 4.016, "c": 6.87}}, {"method": "revPBE", "program": "our DFT code", "values": {"volume": 20.33, "a": 4.092, "c": 7.011}, "vCPU_hours": 0.034, "longest_run": "Our DFT code, revPBE relaxation (5 atoms, 144 k-points, 6 steps): 8 s on 4 vCPUs (AMD EPYC)"}, {"method": "RPBE", "program": "our DFT code", "values": {"volume": 20.48, "a": 4.101, "c": 7.028}, "vCPU_hours": 0.034, "longest_run": "Our DFT code, RPBE single point (5 atoms, 144 k-points, spin-polarised): 6 s on 4 vCPUs (AMD EPYC)"}], "GGAs with dispersion forces": [{"method": "BEEF-vdW", "program": "VASP 6.6.1", "values": {"volume": 20.19, "a": 4.082, "c": 6.994}}, {"method": "optB86b-vdW", "program": "VASP 6.6.1", "values": {"volume": 19.56, "a": 4.039, "c": 6.919}}, {"method": "optB88-vdW", "program": "VASP 6.6.1", "values": {"volume": 19.81, "a": 4.056, "c": 6.951}}, {"method": "PBE+D3", "program": "our DFT code", "values": {"volume": 19.47, "a": 4.034, "c": 6.908}, "vCPU_hours": 0.036, "longest_run": "Our DFT code, PBE+D3 relaxation (5 atoms, 144 k-points, 5 steps): 6 s on 4 vCPUs (Intel Xeon)"}, {"method": "rev-vdW-DF2", "program": "VASP 6.6.1", "values": {"volume": 19.61, "a": 4.043, "c": 6.926}}, {"method": "revPBE+D3", "program": "our DFT code", "values": {"volume": 19.41, "a": 4.03, "c": 6.901}, "vCPU_hours": 0.036, "longest_run": "Our DFT code, revPBE+D3 single point with band energies (5 atoms, 144 k-points, bands at 83 k-points): 6 s on 4 vCPUs (Intel Xeon)"}, {"method": "rVV10", "program": "VASP 6.6.1", "values": {"volume": 20.22, "a": 4.084, "c": 6.998}}, {"method": "vdW-DF-cx", "program": "VASP 6.6.1", "values": {"volume": 19.33, "a": 4.025, "c": 6.89}}, {"method": "vdW-DF2", "program": "VASP 6.6.1", "values": {"volume": 21.16, "a": 4.141, "c": 7.126}}, {"method": "vdW-DF3-opt2", "program": "VASP 6.6.1", "values": {"volume": 19.52, "a": 4.037, "c": 6.914}}], "meta-GGAs": [{"method": "LAK", "program": "VASP 6.6.1", "values": {"volume": 20.45, "a": 4.097, "c": 7.035}}, {"method": "MS2", "program": "VASP 6.6.1", "values": {"volume": 19.53, "a": 4.037, "c": 6.918}}, {"method": "revTPSS", "program": "VASP 6.6.1", "values": {"volume": 19.73, "a": 4.051, "c": 6.941}}, {"method": "r²SCAN", "program": "our DFT code", "values": {"volume": 19.87, "a": 4.059, "c": 6.963}, "vCPU_hours": 0.026, "longest_run": "Our DFT code, r²SCAN relaxation (5 atoms, 144 k-points, 6 steps): 5 s on 4 vCPUs (AMD EPYC)"}, {"method": "r²SCAN", "program": "VASP 6.6.1", "values": {"volume": 19.84, "a": 4.058, "c": 6.959}}, {"method": "r²SCAN", "program": "ABINIT 10.8.3", "values": {"volume": 19.99, "a": 4.068, "c": 6.973}}, {"method": "r²SCAN+D3", "program": "our DFT code", "values": {"volume": 19.65, "a": 4.045, "c": 6.935}, "vCPU_hours": 0.033, "longest_run": "Our DFT code, r²SCAN+D3 single point with band energies (5 atoms, 144 k-points, bands at 83 k-points): 6 s on 4 vCPUs (Intel Xeon)"}, {"method": "r²SCAN+D4", "program": "our DFT code", "values": {"volume": 19.71, "a": 4.048, "c": 6.942}, "vCPU_hours": 0.036, "longest_run": "Our DFT code, r²SCAN+D4 single point with band energies (5 atoms, 144 k-points, bands at 83 k-points): 7 s on 4 vCPUs (Intel Xeon)"}, {"method": "r²SCAN+rVV10", "program": "our DFT code", "values": {"volume": 19.66, "a": 4.045, "c": 6.938}, "vCPU_hours": 0.036, "longest_run": "Our DFT code, r²SCAN+rVV10 relaxation (5 atoms, 144 k-points, 5 steps): 8 s on 4 vCPUs (Intel Xeon 6975P-C)"}, {"method": "SCAN", "program": "VASP 6.6.1", "values": {"volume": 19.72, "a": 4.047, "c": 6.951}}], "hybrid functionals": [{"method": "B3LYP", "program": "our DFT code", "values": {"volume": 20.41, "a": 4.091, "c": 7.04}, "vCPU_hours": 0.1, "longest_run": "Our DFT code, B3LYP single point with band energies (5 atoms, 75 k-points, bands at 3 k-points): 8 s on 16 vCPUs (AMD EPYC)"}, {"method": "HSE06", "program": "our DFT code", "values": {"volume": 19.68, "a": 4.045, "c": 6.945}, "vCPU_hours": 0.16, "longest_run": "Our DFT code, HSE06 relaxation (5 atoms, 36 k-points, 5 steps): 20 s on 16 vCPUs (AMD EPYC)"}, {"method": "HSE06", "program": "VASP 6.6.1", "values": {"volume": 19.63, "a": 4.045, "c": 6.926}}, {"method": "HSE06+D3", "program": "our DFT code", "values": {"volume": 19.03, "a": 4.002, "c": 6.862}, "vCPU_hours": 0.11, "longest_run": "Our DFT code, r²SCAN+rVV10 relaxation (5 atoms, 144 k-points, 5 steps): 8 s on 4 vCPUs (Intel Xeon 6975P-C)"}, {"method": "HSEsol", "program": "our DFT code", "values": {"volume": 19.21, "a": 4.014, "c": 6.885}, "vCPU_hours": 0.21, "longest_run": "Our DFT code, HSEsol relaxation (5 atoms, 36 k-points, 6 steps): 27 s on 16 vCPUs (AMD EPYC)"}, {"method": "PBE0", "program": "our DFT code", "values": {"volume": 19.69, "a": 4.046, "c": 6.945}, "vCPU_hours": 0.099, "longest_run": "Our DFT code, PBE0 relaxation (5 atoms, 36 k-points, 5 steps): 8 s on 16 vCPUs (AMD EPYC)"}, {"method": "r²SCAN0", "program": "our DFT code", "values": {"volume": 19.72, "a": 4.046, "c": 6.952}, "vCPU_hours": 0.12, "longest_run": "Our DFT code, r²SCAN0 relaxation (5 atoms, 36 k-points, 5 steps): 13 s on 16 vCPUs (AMD EPYC)"}, {"method": "r²SCANh", "program": "our DFT code", "values": {"volume": 19.8, "a": 4.054, "c": 6.958}, "vCPU_hours": 0.12, "longest_run": "Our DFT code, r²SCANh single point with band energies (5 atoms, 75 k-points, bands at 3 k-points): 12 s on 16 vCPUs (Intel Xeon)"}]}, "without_a_value": [{"methods": ["r²SCAN-L in VASP"], "why": "Our set-up doesn't run it."}, {"methods": ["OFR2 in VASP"], "why": "Our set-up doesn't run it."}]}